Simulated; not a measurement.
{"formula": "La4Mn3TiO12", "space_group": "P-1", "property": "refractive index and optical absorption", "method": {"name": "r²SCAN+U by independent particles, moved to HSE06's gap, without excitons, local fields, phonons or spin–orbit coupling", "program": "dft", "known_error": "We have no test on magnets, and in our tests on 54 other crystals with direct gaps over 1.2 eV, it missed the refractive index measured below the gap by 3% on average."}, "notes": ["HSE06 can hold up moments and open a false gap in a compound that is really a metal, as many with one d electron or a mixed valence are.", "The onsets share the error of HSE06's gap. In our tests on 44 magnetic insulators of 3d metals, HSE06 missed the measured gap, mostly an edge of absorption, by 0.7 eV on average, and was usually too wide.", "Coordinates of k are in the reciprocal axes of the conventional cell.", "The remaining notes are on the crystal's structure and ground state.", "In our tests on oxides, the gap in r²SCAN with a U missed measured ones by 0.5 eV on average, and was about as often too wide as too narrow.", "r²SCAN+U can choose the wrong magnetic order, or give one to a crystal that really has none."], "caution": "Some of these results are doubtful; see the notes after them.", "structure": {"cell": {"a": 5.575, "b": 5.716, "c": 7.865, "alpha": 90.49, "beta": 90.17, "gamma": 89.68}, "sites": [["La", "2i", 0.0112, 0.5487, 0.7527], ["La", "2i", 0.4938, 0.0428, 0.7544], ["Mn", "1a", 0, 0, 0], ["Mn", "1b", 0, 0, 0.5], ["Mn", "1e", 0.5, 0.5, 0], ["Ti", "1h", 0.5, 0.5, 0.5], ["O", "2i", 0.0794, 0.0195, 0.2402], ["O", "2i", 0.2182, 0.3068, 0.5425], ["O", "2i", 0.2275, 0.3059, 0.9574], ["O", "2i", 0.282, 0.7997, 0.9577], ["O", "2i", 0.3074, 0.7824, 0.546], ["O", "2i", 0.4154, 0.5214, 0.2555]], "relaxed_in": "r²SCAN+U (U = 1.7 eV on Mn and 1.4 eV on Ti)", "starting_structure": "a guess, made by putting other elements into another crystal's structure, and relaxing or resizing it with learned potentials"}, "values": {"refractive_index_at_long_wavelengths": 2.45, "electronic_permittivity": 5.98, "refractive_index_at_589_nm": 2.85, "refractive_index_at_589_nm_by_polarisation": {"at 43° from b": 2.35, "at 43° from a": 2.74, "nearly perpendicular to the ab plane": 3.4}, "birefringence_at_long_wavelengths": 0.206, "birefringence_at_589_nm": 1.045, "abbe_number": null, "onset_of_direct_absorption_at_1_per_μm_eV": 1.71, "onset_above_band_gap_eV": 0.32, "onset_of_direct_absorption_at_10_per_μm_eV": 1.86, "direct_absorption_at_589_nm_per_μm": 13, "efficiency_of_an_ideal_solar_cell_0.5_μm_thick_by_direct_absorption_percent": 22.2}, "ground_state": {"method": "r²SCAN+U", "program": "dft", "energy_above_hull_meV_per_atom": 0, "magnetic_order": "ferromagnetic"}, "notes_on_the_results": {"notes": ["Every transition is moved up by 1.12 eV, which makes the least direct gap 1.71 eV, as in HSE06. The band gap in HSE06 is 1.39 eV, and without phonons nothing is absorbed between the two.", "The transition across r²SCAN+U's least direct gap, at a point near k = (0.29, 0.3, −0.04), is weak: its Kane energy 2|p|²/m is 0.51 eV, as a mean over polarisations. No transition at that point up to 3.0 eV higher has a mean Kane energy of 1 eV.", "Some polarisation reaches 1 per μm at 1.71 eV, and at 2.01 eV all of them do, a spread of 0.30 eV. The first polarisation lies at 45° from a and the last at 44° from b, 89° apart.", "Up to 9 eV, the mean ε₂, smoothed, has peaks of 4.5 at 2.2 eV, 4.2 at 2.8 eV and 4.9 at 7.1 eV.", "Light of 589 nm lies above the direct gap, so the index there is the real part of a complex one, which we haven't tested and which can change fast with the wavelength. The mean index doesn't rise from 656 nm to 486, where it is 2.90 and 2.46, so it has no Abbe number.", "Sunlight (AM1.5G) offers 33.3 mA/cm² above the band gap of 1.39 eV, of which a film 500 nm thick on a mirror, with no reflection at its front, absorbs 22.2 by direct transitions. With only the radiative loss of a perfect absorber with that gap, a film's efficiency would be 22.2%. With so indirect a gap a real film also absorbs with a phonon's help, as silicon does, and could be far more efficient. That is as uncertain as the absorption near the edge.", "The shift exceeds the gap that it corrects, so the strength of the absorption near the edge is uncertain. Where that absorption is strong, the index is uncertain too, even at long wavelengths. In a magnet one shift for all transitions is crude, and those within an ion's own shell, which colour many such crystals, are missing. r²SCAN+U misplaces the f levels of La, so the transitions from or to them are unreliable."]}, "run_times": {"this_property": ["HSE06 single point with band energies (20 atoms, 36 k-points, bands at 10 k-points, spin-polarised): 85 s on 16 vCPUs (AMD EPYC).", "r²SCAN+U single point with independent-particle optics, 2 runs (20 atoms, 192 k-points, spin-polarised): 1.9 min (1 k-point for the optics, 94 empty bands) and 49 min (124 empty bands) on 16 vCPUs (AMD EPYC).", "Together these used 14 vCPU-hours."]}}